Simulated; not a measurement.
{"formula": "Y2Ru2Si", "space_group": "C2/c", "property": "Bader charges", "method": {"name": "r²SCAN, with Bader's analysis of the density", "program": "our DFT code", "known_error": "In our tests on over 100 crystals, our DFT code's and VASP's mean charges of an element differed by 0.01 e in the median, and by about 0.3 e at most, in perchlorates, where our DFT code's match a calculation with all the electrons."}, "notes": ["A Bader charge is not an oxidation state: in a salt it's usually smaller, and in an alloy it also counts how the atoms share the space.", "Our own script averages the atoms' charges, and gives any maximum of the density on a bond between two like atoms of a non-metal or metalloid to those atoms.", "Electrons between the atoms, as in an electride, count as an atom's unless the density has a maximum there."], "values": {"mean_charges_e": {"Y": 1.6, "Ru": -1.55, "Si": -0.1}, "mean_basin_volumes_Å3": {"Y": 15.8, "Ru": 24.5, "Si": 17.6}}, "structure": {"cell": {"a": 10.137, "b": 5.451, "c": 7.277, "beta": 102.56}, "sites": [["Y", "8f", 0.1419, 0.1426, 0.1418], ["Ru", "8f", 0.1325, 0.3552, 0.5134], ["Si", "4e", 0, 0.5946, 0.25]], "relaxed_in": "r²SCAN", "starting_structure": "a calculated one from the Alexandria database"}, "ground_state": {"method": "r²SCAN", "program": "our DFT code", "energy_above_hull_meV_per_atom": 43, "magnetic_order": "none"}, "run_times": {"this_property": ["Our DFT code, r²SCAN single point with Bader charges (10 atoms, 480 k-points): 18 s on 16 vCPUs (AMD EPYC)."]}}